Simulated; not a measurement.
{"formula": "Ge2SeS", "space_group": "P2_1/m", "property": "refractive index and optical absorption", "method": {"name": "r²SCAN+rVV10 by independent particles, moved to HSE06's gap, without excitons, local fields, phonons or spin–orbit coupling", "program": "dft", "known_error": "In our tests on 54 crystals with direct gaps over 1.2 eV, it missed the refractive index measured below the gap by 3% on average, while Abbe numbers were about a quarter too high, and absorption near the edge was often only half the measured."}, "notes": ["Local fields would lower the index and the absorption most for light polarised perpendicular to its layers. In our tests on four layered semiconductors, that index less the one within the layers was 0.2 to 0.6 too high, so a large birefringence may be half the real one, and a small one many times too small or of the wrong sign.", "The onsets share the error of HSE06's gap. In our tests on 150 semiconductors to which it gave 1 to 4 eV, HSE06 missed the measured gap by 0.3 eV on average, and was up to about 1 eV too narrow in ionic ones.", "The remaining notes are on the crystal's structure and ground state.", "The gap in r²SCAN+rVV10 is typically 20 to 30% too narrow, by our tests."], "caution": "Some of these results are doubtful; see the notes after them.", "structure": {"cell": {"a": 4.499, "b": 3.708, "c": 10.725, "beta": 90.54}, "sites": [["Ge", "2e", 0.1103, 0.25, 0.3669], ["Ge", "2e", 0.3631, 0.25, 0.8847], ["Se", "2e", 0.5082, 0.25, 0.6536], ["S", "2e", 0.9856, 0.25, 0.1462]], "relaxed_in": "r²SCAN+rVV10", "starting_structure": "an ordered model of a disordered alloy, made by putting other elements into a structure from the Materials Project or the Crystallography Open Database and relaxing it with the learned potential PET-OMat"}, "values": {"refractive_index_at_long_wavelengths": 3.4, "electronic_permittivity": 11.5, "refractive_index_at_589_nm": 4.26, "refractive_index_at_589_nm_by_polarisation": {"along b": 4.13, "at 26° from c": 4.16, "at 27° from a": 4.5}, "birefringence_at_long_wavelengths": 0.07, "birefringence_at_589_nm": 0.377, "abbe_number": null, "onset_of_direct_absorption_at_1_per_μm_eV": 1.73, "onset_above_band_gap_eV": 0.19, "onset_of_direct_absorption_at_10_per_μm_eV": 2.33, "direct_absorption_at_589_nm_per_μm": 5.2, "efficiency_of_an_ideal_solar_cell_0.5_μm_thick_by_direct_absorption_percent": 24.9}, "ground_state": {"method": "r²SCAN+rVV10", "program": "dft", "energy_above_hull_meV_per_atom": 30, "magnetic_order": "none"}, "notes_on_the_results": {"notes": ["Every transition is moved up by 0.36 eV, which makes the least direct gap 1.57 eV, as in HSE06. The band gap in HSE06 is 1.54 eV, and without phonons nothing is absorbed between the two.", "The transition across r²SCAN+rVV10's least direct gap, at Γ, is weak: its Kane energy 2|p|²/m is 0.56 eV, as a mean over polarisations. The first transition at that point whose mean Kane energy is 1 eV or more lies 1.01 eV higher.", "Some polarisation reaches 1 per μm at 1.58 eV, and at 2.25 eV all of them do, a spread of 0.67 eV. The first polarisation lies at 24° from c and the last along b, 90° apart.", "Up to 9 eV, the mean ε₂, smoothed, has a peak of 19 at 4.6 eV.", "Light of 589 nm lies above the direct gap, so the index there is the real part of a complex one, which we haven't tested and which can change fast with the wavelength. The mean index rises by 0.4979 from 656 to 486 nm, for an Abbe number of 6.6, which doesn't count, since the crystal absorbs at or near those wavelengths.", "Sunlight (AM1.5G) offers 27.5 mA/cm² above the band gap of 1.54 eV, of which a film 500 nm thick on a mirror, with no reflection at its front, absorbs 21.9. With only the radiative loss of a perfect absorber with that gap, a film's efficiency would be 24.9%."]}, "run_times": {"this_property": ["HSE06 single point with band energies (8 atoms, 96 k-points, bands at 7 k-points): 26 s on 16 vCPUs (AMD EPYC).", "r²SCAN+rVV10 single point with independent-particle optics, 2 runs (8 atoms, 100 k-points): 16 s (1 k-point for the optics, 13 empty bands) and 4.3 min (34 empty bands) on 4 vCPUs (AMD EPYC).", "Together these used 25 vCPU-minutes."]}}